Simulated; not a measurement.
{"formula": "Sc2AlSi2", "space_group": "P4/mbm", "property": "optical response and colour of a metal", "method": {"name": "r²SCAN", "program": "dft", "known_error": "In our tests on 21 metals, its reflectance near 633 nm missed the measured one by 4 percentage points in the median, but by 19 to 28 in copper, TiN and AuAl₂, and in an earlier test by 38 in VN."}, "notes": ["The spectrum is that of independent particles, without local fields or spin–orbit coupling. The free electrons' damping isn't calculated, but taken as 0.1 eV. The transitions between bands are smeared by 0.1 eV, and their lifetimes, which would smooth peaks and dips, are left out.", "A reflectance is a flat surface's at normal incidence, and the colour is that of its mirror reflection in daylight. They and ε are means over polarisations. The film is free-standing and has that mean ε, and the sunlight is AM1.5G. The sphere is far smaller than the wavelength, and a value for a range is a mean over photon energy.", "The lowest plasmon is taken as the first energy at which ε₁ rises through zero with an ε₂ under 2, or under 5 if that zero is sharp. The strongest peak of energy loss can lie far higher. Over 8 eV ε₁ often grazes zero, so the plasmon can be many eV wide, and another zero could have counted. Its energy hasn't been tested against measurement."], "values": {"unscreened_plasma_energy_of_free_electrons_eV": 3.36, "polarisation_of_plasmon_and_onset": "none, as they are those of the mean ε", "lowest_plasmon_eV": 16.47, "interband_onset_eV": null, "reflectance_percent": {"450 nm": 55, "550 nm": 53, "633 nm": 50, "650 nm": 50}, "permittivity_at_633_nm": {"ε1": 10, "ε2": 22}, "interband_ε2": {"0.5 eV": 32, "0.75 eV": 29, "1 eV": 25, "1.25 eV": 25, "1.5 eV": 21, "2 eV": 22, "3 eV": 16, "5 eV": 10}, "colour_CIELAB": {"L*": 78, "a*": -1, "b*": -3, "C*": 3}, "sunlight_absorbed_by_an_opaque_piece_percent": 47, "daylight_through_a_10_nm_film_percent": 18, "width_of_hyperbolic_range_eV": 0.0, "absorption_of_a_small_sphere_in_water_um2_per_um3": {"400 to 700 nm": 11, "700 to 1350 nm": 4.8}, "mean_interband_ε2_from_800_to_2500_nm": 26}, "structure": {"cell": {"a": 6.584, "c": 3.998}, "sites": [["Sc", "4g", 0.1759, 0.6759, 0], ["Al", "2b", 0, 0, 0.5], ["Si", "4h", 0.374, 0.874, 0.5]], "relaxed_in": "r²SCAN", "starting_structure": "a calculated one from the Materials Project"}, "ground_state": {"method": "r²SCAN", "program": "dft", "energy_above_hull_meV_per_atom": 0, "magnetic_order": "none"}, "notes_on_the_results": {"notes": ["The free electrons' plasma energy is 3.36 eV (3.3 across c and 3.4 along c). The mean ε₁ first rises through zero at 0.62 eV, but with an ε₂ of 34 that is too damped to count as a plasmon. The lowest zero that is sharp, or has little loss, is the plasmon at 16.47 eV.", "Up to 8 eV, the mean ε₂ of the transitions between bands has a local peak of 26 at 2.5 eV. It is already over 1 at 0.3 eV, the lowest energy that is looked at, so no onset is given. A clear window, in which it stays under 1 just above the plasmon, is looked for only where the plasmon lies under 5 eV.", "At 633 nm, depending on the polarisation, it reflects 52% across c and 47% along c, a contrast of 5 points.", "The absorption of a small sphere of it in water has no strong, clear peak between 0.5 and 5 eV, but rises to 53 μm² per μm³ by 5 eV. The sphere's plasmon needs ε₁ near −3.5 and a small ε₂.", "From 2.55 eV to 3.56 eV, ε₁ is negative for one polarisation and positive for another, and that is the widest of several such stretches. But to count as hyperbolic it has to be larger in size than ε₂ in both, and no such range is 0.05 eV wide. Within that stretch it comes nearest at 3.00 eV, where ε is −6.7 + 17i across c and 7.3 + 15i along c."]}, "run_times": {"this_property": ["r²SCAN single point with independent-particle optics (10 atoms, 350 k-points, 72 empty bands): 11 min on 4 vCPUs (Intel Xeon)."]}}